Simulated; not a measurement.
{"subject": "A step of wet etching: the Si–H bond of Si(SiH₃)F₂–H, attacked in water by HF₂⁻, with 3 further water molecules", "context": "The cluster is a free molecule that stands for one site of silicon, with no lattice to hold it. The etchant is met in buffered and dilute HF. Clusters and etchants are crossed systematically, so this needn't be a workable etch, and one step's rate isn't a film's etch rate.", "cluster_smiles": "F[Si:1](F)([SiH3])[H:2]", "etchant_smiles": "[F-:3].F", "numbered_atoms": "1 is the centre, 2 leaves it, and 3 or an atom like it attacks. Protons on N, O, S and halogens are free to move, so the names are of the starting forms.", "total_charge": -1, "method": {"search": "A learned potential (OrbMol-v2), with a correction for the solvent that we fitted to DFT, searched at random for the complexes, intermediates and saddles, with protons passing directly or by way of the other molecules. It kept only paths on which the named etchant breaks the named bond, though a water may bind the centre too, and which leave the cluster's other bonds whole. So an attack by another of the molecules, on another bond or on a capping group may be faster. Most of that search ran on a quicker network that we taught to copy the potential, which then refined the lowest. All structures are closed shells, so no path by way of radicals, or of the solid's own electrons and holes, was searched.", "structures_and_vibrations": "B3LYP-D4 in PySCF, in a C-PCM continuum of water with SMD's radii (but at least 2 Å for metals), then converged the lowest candidates, followed each saddle downhill to both its ends by relaxations in short steps, and gave the vibrations, by differences of its forces. Its basis is def2-SVP on H to F, and def2-TZVP on heavier atoms without the main groups' f functions, with diffuse functions on N, chalcogens and halogens. Every structure, vibration and energy here is from DFT or beyond. ", "energies": "Final energies are single points by PySCF, in the def2-TZVPD basis with density fitting, in SMD's continuum of water at 25 °C, with SMD18's radii for Br and I and at least 2 Å for each metal. Elements past Kr have def2's scalar-relativistic core potentials, and there is no other relativity, no spin–orbit coupling and no counterpoise correction. The second continuum is C-PCM, with 1.2 times the van der Waals radii (1.32 Å for H, and at least 2.4 Å for metals) and no surface tensions. The values in a vacuum are on the same structures. There most ions with two or more negative charges don't bind their last electrons, which only the basis holds in. CCSD(T) is a composite estimate of its basis limit in a vacuum, with ωB97M-V's solvation energy added: Hartree–Fock in quadruple zeta, MP2's correlation extrapolated from triple and quadruple zeta (both by PySCF), and Psi4's DLPNO-CCSD(T) less its local MP2 in triple zeta, with its normal cut-offs, but for a tight one on pairs and looser ones on triples. The bases are jun-cc-pV(n+d)Z for H, B to F and Al to Cl, cc-pwCVnZ for the d block, and aug-cc-pwCVnZ less its highest diffuse shell for the heavier p block, with core potentials from Cu on. The d block's outer cores and the heavier p block's d shells are correlated, and other cores are frozen. On 14 small reactions of ours, the local approximation was 0.014 eV (0.6% of their mean size) from canonical CCSD(T) on average, and at most 0.04 eV (3%), and bound every complex a little too weakly.", "charges_and_bond_orders": "Charges, Wiberg's bond orders (both in intrinsic atomic orbitals) and frontier levels are ωB97M-V's in SMD. Atoms are numbered by their lines in that point's own structure, and angles are in degrees.", "free_energies": "A free energy adds to each method's energy the zero-point and thermal terms of a rigid rotor and harmonic oscillator, with Grimme's free-rotor entropy for soft modes, at 1 mol/L. Each state is the lowest arrangement that was found for it, with no symmetry number or entropy of conformers, so values are for one bond. Changes of conformer and of hydrogen bonds, the moves of protons away from an intermediate's centre or within the reactants' and products' complexes, and a metal's uptake of water are all taken to be fast.", "barriers_and_rates": "The barrier is the largest rise in free energy along the path, from the separate reactants, their complex, or any intermediate that is reached before that rise's top. B3LYP-D4, with estimated thermal terms, judges which minima off the path are so reached. But where such a minimum seemed deep enough to raise the barrier, and its way in lay within about 30 kJ/mol of that top, ωB97M-V at 25 °C settles it for all methods. Every method's barrier is along the path that is lowest by ωB97M-V, which needn't be its own lowest. Rates are Eyring's, with no tunnelling or recrossing. The continuum is that of pure water at 25 °C at every temperature, which is a rough stand-in for a hot or concentrated bath, and its own entropy is counted in the energy. Bringing molecules together costs a gas's entropy here, so a barrier from the separate reactants probably grows too fast with temperature, by roughly 15 kJ/mol in 100 K, and these rates give no reliable activation energy."}, "known_errors": "These calculations missed their check against measurements, in every method. On 31 measured rates of molecules in water, ωB97M-V's barriers are 13 kJ/mol (17%) off on average, which is over a hundredfold in rate. It orders 49 of 53 clearly different pairs of molecules' rates rightly, but its differences are about as far off as the measured ones are large. Against 19 etch rates of Si, Ge and their compounds, each taken as one site's barrier, it's 27 kJ/mol (30%) off, and orders only 16 of 21 clear pairs rightly, so it doesn't predict selectivities. Its 22 activation energies are 30 kJ/mol (51%) too low on average. No molecule tested an oxidation, fluoride's attack on Si, or any bond of Si or Ge but Si–O, and nothing tested HfO₂, ZrO₂, a low-k film or any III–V compound but AlN. For Si–Si and Si–H bonds, ωB97M-V's barriers are 4 kJ/mol (5%) off on average against five etch rates of silicon, in baths with no oxidant. In our own tests, three new searches in place of the one, with an earlier and less thorough way of following them up, moved 102 barriers by 4 kJ/mol (6%) on average, 13 of them by over 10, and by at most 26. Converging and vibrating the structures again in a triple-zeta basis on every atom moved 21 smaller cases' barriers by 1.2 kJ/mol (1.4%) on average, and by at most 4. The forces leave out the grid's response. Adding it, on a finer grid, moved 34 structures' free energies by 0.3 kJ/mol on average (0.4% of a typical barrier), and by at most 3.", "separate_reactants": {"about": "The zero of every level is the cluster alone at 1 mol/L, and the etchant together with its waters at 1 mol/L, each in the continuum. The etchant's waters are arranged as in a further search, for forms with fewer hydrogen bonds, whose softer vibrations lower the free energy. ", "cluster": {"centre": "Si2", "centre's_charge": 1.35, "centre's_neighbours": [{"atoms": "Si2–H5", "group": "H, which leaves", "length_ang": 1.476, "bond_order": 0.89, "charge": -0.18}, {"atoms": "Si2–F1", "group": "F", "length_ang": 1.621, "bond_order": 0.63, "charge": -0.59, "hydrogen_bonds_accepted": 0, "angle_from_the_leaving_atom": 107}, {"atoms": "Si2–F3", "group": "F", "length_ang": 1.621, "bond_order": 0.63, "charge": -0.59, "hydrogen_bonds_accepted": 0, "angle_from_the_leaving_atom": 107}, {"atoms": "Si2–Si4", "group": "SiH₃", "length_ang": 2.346, "bond_order": 0.95, "charge": 0.35, "angle_from_the_leaving_atom": 119}], "highest_filled_eV": -10.514, "lowest_empty_eV": 1.002}, "etchant_with_its_waters": {"molecules": "HF₂⁻ + 3 H₂O", "highest_filled_eV": -11.33, "imaginary_modes_counted_as_real_per_cm": ["52i"]}}, "mechanism": "associative: the centre takes a new group, and the bond breaks afterwards", "lowest_path_found": [{"point": "the reactants' complex", "molecules": "Si₂H₄F₂ + HF₂⁻ + 3 H₂O", "free_energy_at_25_C_kJ_per_mol": {"ωB97M-V": 21.5, "PBE0-D3(BJ)": 28.4, "r²SCAN-D4": 20.7, "LC-ωPBE-D3(BJ)": 28.0, "CCSD(T)": 31.1, "ωB97M-V in C-PCM": 19.8}, "energy_without_thermal_terms_by_ωB97M-V_kJ_per_mol": -38.8, "centre": "Si2", "centre's_charge": 1.31, "centre's_neighbours": [{"atoms": "Si2–H5", "group": "H, which leaves", "length_ang": 1.467, "bond_order": 0.88, "charge": -0.19}, {"atoms": "Si2–F1", "group": "F", "length_ang": 1.637, "bond_order": 0.59, "charge": -0.6, "hydrogen_bonds_accepted": 0, "angle_from_the_leaving_atom": 107}, {"atoms": "Si2–F3", "group": "F", "length_ang": 1.642, "bond_order": 0.58, "charge": -0.61, "hydrogen_bonds_accepted": 0, "angle_from_the_leaving_atom": 105}, {"atoms": "Si2–Si4", "group": "SiH₃", "length_ang": 2.33, "bond_order": 0.95, "charge": 0.36, "angle_from_the_leaving_atom": 126}]}, {"point": "saddle 1", "what": "Between the two ends of its descents, Si2–F6 forms.", "unstable_mode_per_cm": "73i", "that_mode_mostly_changes": ["Si2–F6"], "free_energy_at_25_C_kJ_per_mol": {"ωB97M-V": 22.0, "PBE0-D3(BJ)": 29.7, "r²SCAN-D4": 22.7, "LC-ωPBE-D3(BJ)": 29.0, "CCSD(T)": 31.6, "ωB97M-V in C-PCM": 21.2}, "energy_without_thermal_terms_by_ωB97M-V_kJ_per_mol": -41.2, "centre": "Si2", "centre's_charge": 1.32, "centre's_neighbours": [{"atoms": "Si2–H5", "group": "H, which leaves", "length_ang": 1.468, "bond_order": 0.88, "charge": -0.19}, {"atoms": "Si2–F1", "group": "F", "length_ang": 1.659, "bond_order": 0.56, "charge": -0.62, "hydrogen_bonds_accepted": 0, "angle_from_the_leaving_atom": 101}, {"atoms": "Si2–F3", "group": "F", "length_ang": 1.637, "bond_order": 0.6, "charge": -0.6, "hydrogen_bonds_accepted": 0, "angle_from_the_leaving_atom": 110}, {"atoms": "Si2–Si4", "group": "SiH₃", "length_ang": 2.329, "bond_order": 0.95, "charge": 0.34, "angle_from_the_leaving_atom": 127}, {"atoms": "Si2–F6", "group": "F", "length_ang": 2.278, "bond_order": 0.17, "charge": -0.6, "hydrogen_bonds_accepted": 2, "angle_from_the_leaving_atom": 79}]}, {"point": "intermediate 1", "what": "an adduct", "molecules": "Si₂H₄F₃⁻ + HF + 3 H₂O", "free_energy_at_25_C_kJ_per_mol": {"ωB97M-V": 2.3, "PBE0-D3(BJ)": 6.1, "r²SCAN-D4": -2.0, "LC-ωPBE-D3(BJ)": 9.1, "CCSD(T)": 11.5, "ωB97M-V in C-PCM": 3.9}, "energy_without_thermal_terms_by_ωB97M-V_kJ_per_mol": -74.0, "centre": "Si2", "centre's_charge": 1.34, "centre's_neighbours": [{"atoms": "Si2–H5", "group": "H, which leaves", "length_ang": 1.48, "bond_order": 0.87, "charge": -0.21}, {"atoms": "Si2–F1", "group": "F", "length_ang": 1.751, "bond_order": 0.45, "charge": -0.64, "hydrogen_bonds_accepted": 1, "angle_from_the_leaving_atom": 91}, {"atoms": "Si2–F3", "group": "F", "length_ang": 1.668, "bond_order": 0.56, "charge": -0.59, "hydrogen_bonds_accepted": 1, "angle_from_the_leaving_atom": 114}, {"atoms": "Si2–Si4", "group": "SiH₃", "length_ang": 2.355, "bond_order": 0.92, "charge": 0.28, "angle_from_the_leaving_atom": 125}, {"atoms": "Si2–F6", "group": "F", "length_ang": 1.771, "bond_order": 0.43, "charge": -0.64, "hydrogen_bonds_accepted": 1, "angle_from_the_leaving_atom": 90}]}, {"point": "saddle 2", "what": "Between the two ends of its descents, Si2–F6 forms and H20 moves from F6 to O10.", "unstable_mode_per_cm": "188i", "that_mode_mostly_changes": ["Si2–F6", "F6–H20", "O10–H20"], "free_energy_at_25_C_kJ_per_mol": {"ωB97M-V": 33.0, "PBE0-D3(BJ)": 39.8, "r²SCAN-D4": 27.5, "LC-ωPBE-D3(BJ)": 41.2, "CCSD(T)": 54.3, "ωB97M-V in C-PCM": 35.4}, "energy_without_thermal_terms_by_ωB97M-V_kJ_per_mol": -41.5, "centre": "Si2", "centre's_charge": 1.39, "centre's_neighbours": [{"atoms": "Si2–H5", "group": "H, which leaves", "length_ang": 1.485, "bond_order": 0.81, "charge": -0.26}, {"atoms": "Si2–F1", "group": "F", "length_ang": 1.787, "bond_order": 0.42, "charge": -0.64, "hydrogen_bonds_accepted": 1, "angle_from_the_leaving_atom": 88}, {"atoms": "Si2–F3", "group": "F", "length_ang": 1.74, "bond_order": 0.46, "charge": -0.67, "hydrogen_bonds_accepted": 0, "angle_from_the_leaving_atom": 90}, {"atoms": "Si2–Si4", "group": "SiH₃", "length_ang": 2.369, "bond_order": 0.86, "charge": 0.25, "angle_from_the_leaving_atom": 162}, {"atoms": "Si2–F6", "group": "F", "length_ang": 2.234, "bond_order": 0.19, "charge": -0.62, "hydrogen_bonds_accepted": 1, "angle_from_the_leaving_atom": 79}, {"atoms": "Si2–F7", "group": "F", "length_ang": 1.695, "bond_order": 0.51, "charge": -0.65, "hydrogen_bonds_accepted": 0, "angle_from_the_leaving_atom": 99}], "other_changing_bonds": [{"atoms": "F6–H20", "length_ang": 1.218, "bond_order": 0.34}, {"atoms": "O10–H20", "length_ang": 1.138, "bond_order": 0.49}]}, {"point": "intermediate 2", "what": "an adduct", "molecules": "Si₂H₄F₄²⁻ + H₃O⁺ + 2 H₂O", "free_energy_at_25_C_kJ_per_mol": {"ωB97M-V": 30.2, "PBE0-D3(BJ)": 37.5, "r²SCAN-D4": 24.4, "LC-ωPBE-D3(BJ)": 40.0, "CCSD(T)": 52.6, "ωB97M-V in C-PCM": 38.3}, "energy_without_thermal_terms_by_ωB97M-V_kJ_per_mol": -53.2, "centre": "Si2", "centre's_charge": 1.43, "centre's_neighbours": [{"atoms": "Si2–H5", "group": "H, which leaves", "length_ang": 1.501, "bond_order": 0.78, "charge": -0.3}, {"atoms": "Si2–F1", "group": "F", "length_ang": 1.8, "bond_order": 0.41, "charge": -0.64, "hydrogen_bonds_accepted": 1, "angle_from_the_leaving_atom": 89}, {"atoms": "Si2–F3", "group": "F", "length_ang": 1.746, "bond_order": 0.45, "charge": -0.67, "hydrogen_bonds_accepted": 0, "angle_from_the_leaving_atom": 91}, {"atoms": "Si2–Si4", "group": "SiH₃", "length_ang": 2.4, "bond_order": 0.8, "charge": 0.2, "angle_from_the_leaving_atom": 177}, {"atoms": "Si2–F6", "group": "F", "length_ang": 1.853, "bond_order": 0.37, "charge": -0.62, "hydrogen_bonds_accepted": 1, "angle_from_the_leaving_atom": 87}, {"atoms": "Si2–F7", "group": "F", "length_ang": 1.737, "bond_order": 0.46, "charge": -0.67, "hydrogen_bonds_accepted": 0, "angle_from_the_leaving_atom": 92}]}, {"point": "saddle 3", "what": "Between the two ends of its descents, Si2–H5 breaks and H14 moves from O10 to H5.", "unstable_mode_per_cm": "901i", "that_mode_mostly_changes": ["O10–H14", "H5–H14"], "free_energy_at_25_C_kJ_per_mol": {"ωB97M-V": 39.4, "PBE0-D3(BJ)": 38.0, "r²SCAN-D4": 14.0, "LC-ωPBE-D3(BJ)": 50.0, "CCSD(T)": 55.7, "ωB97M-V in C-PCM": 40.5}, "energy_without_thermal_terms_by_ωB97M-V_kJ_per_mol": -33.7, "centre": "Si2", "centre's_charge": 1.57, "centre's_neighbours": [{"atoms": "Si2–H5", "group": "H, which leaves", "length_ang": 1.681, "bond_order": 0.39, "charge": -0.28}, {"atoms": "Si2–F1", "group": "F", "length_ang": 1.755, "bond_order": 0.44, "charge": -0.63, "hydrogen_bonds_accepted": 1, "angle_from_the_leaving_atom": 90}, {"atoms": "Si2–F3", "group": "F", "length_ang": 1.714, "bond_order": 0.48, "charge": -0.66, "hydrogen_bonds_accepted": 0, "angle_from_the_leaving_atom": 86}, {"atoms": "Si2–Si4", "group": "SiH₃", "length_ang": 2.386, "bond_order": 0.83, "charge": 0.22, "angle_from_the_leaving_atom": 85}, {"atoms": "Si2–F6", "group": "F", "length_ang": 1.695, "bond_order": 0.51, "charge": -0.64, "hydrogen_bonds_accepted": 0, "angle_from_the_leaving_atom": 178}, {"atoms": "Si2–F7", "group": "F", "length_ang": 1.725, "bond_order": 0.48, "charge": -0.61, "hydrogen_bonds_accepted": 1, "angle_from_the_leaving_atom": 87}], "other_changing_bonds": [{"atoms": "H5–H14", "length_ang": 1.002, "bond_order": 0.38}, {"atoms": "O10–H14", "length_ang": 1.23, "bond_order": 0.42}]}, {"point": "the products' complex", "molecules": "Si₂H₃F₄⁻ + H₂ + 3 H₂O", "free_energy_at_25_C_kJ_per_mol": {"ωB97M-V": -109.3, "PBE0-D3(BJ)": -93.0, "r²SCAN-D4": -111.6, "LC-ωPBE-D3(BJ)": -96.1, "CCSD(T)": -106.1, "ωB97M-V in C-PCM": -111.1}, "energy_without_thermal_terms_by_ωB97M-V_kJ_per_mol": -158.4, "centre": "Si2", "centre's_charge": 1.69, "centre's_neighbours": [{"atoms": "Si2–H5", "group": "H₂, which leaves", "length_ang": 3.797, "bond_order": 0, "charge": 0.0}, {"atoms": "Si2–F1", "group": "F", "length_ang": 1.702, "bond_order": 0.51, "charge": -0.65, "hydrogen_bonds_accepted": 0}, {"atoms": "Si2–F3", "group": "F", "length_ang": 1.652, "bond_order": 0.57, "charge": -0.59, "hydrogen_bonds_accepted": 1}, {"atoms": "Si2–Si4", "group": "SiH₃", "length_ang": 2.346, "bond_order": 0.89, "charge": 0.27}, {"atoms": "Si2–F6", "group": "F", "length_ang": 1.643, "bond_order": 0.6, "charge": -0.6, "hydrogen_bonds_accepted": 0}, {"atoms": "Si2–F7", "group": "F", "length_ang": 1.744, "bond_order": 0.46, "charge": -0.63, "hydrogen_bonds_accepted": 1}]}], "barrier": {"at_25_C_kJ_per_mol": {"ωB97M-V": 39.4, "PBE0-D3(BJ)": 39.8, "r²SCAN-D4": 29.4, "LC-ωPBE-D3(BJ)": 50.0, "CCSD(T)": 55.7, "ωB97M-V in C-PCM": 40.5}, "range_over_the_methods_kJ_per_mol": 26.3, "that_range_as_percent_of_ωB97M-V's_barrier": 67, "by_ωB97M-V_it_runs": "from the separate reactants to saddle 3", "its_parts_by_ωB97M-V_kJ_per_mol": {"energy_in_a_vacuum": -36.3, "the_continuum": 2.6, "zero_point_energy": 7.8, "thermal_enthalpy": -7.9, "minus_T_times_entropy": 73.2}, "the_same_rise_by_the_structures'_B3LYP-D4_kJ_per_mol": 61.0}, "rates": [{"celsius": 25, "barrier_by_ωB97M-V_kJ_per_mol": 39.4, "log10_of_the_rate_per_second_with_1_mol_per_L_of_etchant": {"ωB97M-V": 5.9, "PBE0-D3(BJ)": 5.8, "r²SCAN-D4": 7.6, "LC-ωPBE-D3(BJ)": 4.0, "CCSD(T)": 3.0, "ωB97M-V in C-PCM": 5.7}, "log10_of_the_dilute_rate_constant_from_the_separate_reactants_by_ωB97M-V_L_per_mol_s": 5.9}, {"celsius": 80, "barrier_by_ωB97M-V_kJ_per_mol": 52.0, "log10_of_the_rate_per_second_with_1_mol_per_L_of_etchant": {"ωB97M-V": 5.2, "PBE0-D3(BJ)": 5.2, "r²SCAN-D4": 7.0, "LC-ωPBE-D3(BJ)": 3.6, "CCSD(T)": 2.8, "ωB97M-V in C-PCM": 5.0}}], "net_reaction": {"about": "That bond's reaction with the neutral reagent, between separate molecules in the continuum with no explicit water, each at 1 mol/L but for water, which is pure. Against eight measured equilibria, ωB97M-V's net reactions are 28 kJ/mol (109%) too favourable for the four in which HF replaces a borate's OH, and 6 (47%) off on average for the rest. Against the NBS tables (Wagman et al., J. Phys. Chem. Ref. Data 11, Suppl. 2, 1982), ωB97M-V in SMD hydrates a lone HF 14 kJ/mol (43%) too weakly, and a water 4 kJ/mol (16%) too strongly, which by itself makes the side with HF too high.", "smiles": "F + F[SiH](F)[SiH3] >> F[Si](F)(F)[SiH3] + [H][H]", "free_energy_at_25_C_kJ_per_mol": {"ωB97M-V": -122.0, "PBE0-D3(BJ)": -112.6, "r²SCAN-D4": -129.6, "LC-ωPBE-D3(BJ)": -115.4, "CCSD(T)": -121.9, "ωB97M-V in C-PCM": -126.8}, "energy_without_thermal_terms_by_ωB97M-V_kJ_per_mol": -117.6}, "other_saddles_or_held_points": {"about": "These are the structures' own B3LYP-D4 energies, with no thermal terms, above the reactants' complex. None is on the paths above.", "list": [{"between": ["the reactants' complex", "an adduct"], "is_a_saddle": true, "energy_kJ_per_mol": 30.8, "changing_bonds_ang": ["Si–F 2.27", "Si–O 2.08"]}, {"between": ["the products' complex", "intermediate 1"], "is_a_saddle": true, "energy_kJ_per_mol": 42.2, "changing_bonds_ang": ["Si–H 1.84", "H–H 0.98", "F–H 1.19"]}, {"between": ["the products' complex", "an adduct"], "is_a_saddle": true, "energy_kJ_per_mol": 43.3, "changing_bonds_ang": ["Si–H 1.74", "H–H 0.95", "F–H 1.22"]}]}, "starts_in_the_search": 8261, "series": ["Si–H, with F or SiH₃ on the centre, in which what changes is the number of SiH₃ groups on the centre", "Si(SiH₃)–H, with H or F on the centre, in which what changes is the number of F groups on the centre", "Si(SiH₃)F₂–H with each etchant"], "structures_ang": {"the separate cluster": ["F 0.744 1.172 1.769", "Si -0.167 1.025 0.436", "F 0.447 2.118 -0.592", "Si 0.087 -1.126 -0.465", "H -1.520 1.492 0.795", "H -0.664 -1.192 -1.743", "H 1.530 -1.375 -0.700", "H -0.457 -2.113 0.500"], "the reactants' complex": ["F -0.130 2.170 1.935", "Si -0.567 0.650 1.513", "F -1.098 0.121 2.974", "Si 1.332 -0.577 0.950", "H -1.782 0.775 0.699", "F -0.692 0.458 -2.577", "F 0.236 1.540 -0.781", "O 2.457 3.015 -0.658", "O -1.405 -1.997 0.913", "O -1.723 -1.914 -1.820", "H 2.517 0.320 0.896", "H 1.179 -1.252 -0.360", "H 1.597 -1.608 1.989", "H -0.249 0.971 -1.737", "H 3.047 2.505 -0.082", "H 1.642 2.463 -0.716", "H -1.550 -1.990 -0.064", "H -2.295 -1.984 1.295", "H -1.331 -1.063 -2.127", "H -1.185 -2.602 -2.240"], "saddle 1": ["F -2.896 -0.424 -1.172", "Si -1.391 -0.871 -0.636", "F -1.772 -2.410 -0.229", "Si -1.042 0.488 1.224", "H -0.634 -0.859 -1.893", "F 0.660 -1.554 0.084", "F 2.548 -0.469 -0.725", "O -0.917 2.023 -1.614", "O 1.856 2.027 -1.600", "O 0.724 -3.005 2.348", "H 0.258 1.195 1.154", "H -1.046 -0.356 2.451", "H -2.125 1.498 1.372", "H 0.068 2.066 -1.585", "H 2.139 1.148 -1.266", "H -1.210 2.775 -1.079", "H 1.709 -0.955 -0.362", "H 2.201 2.660 -0.952", "H 0.706 -2.474 1.520", "H 0.166 -2.504 2.962"], "intermediate 1": ["F 2.482 -0.286 0.932", "Si 0.937 0.249 1.560", "F 0.360 -1.305 1.373", "Si 0.677 1.845 -0.152", "H 1.537 0.508 2.888", "F -0.654 0.722 2.178", "F -0.197 -0.949 -2.509", "O 2.441 -1.449 -1.619", "O -1.533 -1.659 -0.632", "O -2.899 0.271 0.680", "H 0.811 3.202 0.456", "H 1.684 1.752 -1.242", "H -0.676 1.789 -0.768", "H -0.790 -1.226 -1.719", "H 1.539 -1.252 -1.935", "H 2.482 -1.051 -0.728", "H -0.877 -1.807 0.077", "H -2.108 -0.935 -0.261", "H -2.146 0.511 1.263", "H -3.072 1.070 0.157"], "saddle 2": ["F 0.026 -0.927 -2.024", "Si -0.146 0.847 -2.147", "F -0.190 2.587 -2.146", "Si -1.615 0.855 -0.288", "H 1.089 0.866 -2.971", "F 1.424 1.005 -0.565", "F -1.289 0.706 -3.390", "O 0.500 -2.563 0.022", "O 0.168 0.422 3.200", "O 1.641 -0.530 1.210", "H -1.224 1.812 0.795", "H -1.789 -0.459 0.404", "H -3.002 1.271 -0.675", "H -0.368 -0.256 3.642", "H 0.297 -2.036 -0.789", "H 1.120 -3.251 -0.265", "H -0.481 1.021 2.794", "H 1.075 -0.213 1.976", "H 1.228 -1.380 0.856", "H 1.540 0.222 0.361"], "intermediate 2": ["F 0.171 -0.880 -2.053", "Si 0.139 0.920 -2.012", "F 0.158 2.663 -1.911", "Si -1.572 0.884 -0.330", "H 1.264 0.932 -3.005", "F 1.430 0.859 -0.683", "F -1.061 0.932 -3.268", "O 0.351 -2.629 -0.109", "O 0.126 0.101 3.072", "O 1.604 -0.813 1.157", "H -2.806 1.651 -0.709", "H -1.185 1.503 0.987", "H -2.101 -0.464 0.070", "H -0.499 0.692 2.613", "H 0.189 -2.033 -0.886", "H -0.527 -2.817 0.260", "H 0.604 0.674 3.693", "H 1.052 -0.461 1.941", "H 1.097 -1.616 0.750", "H 1.567 -0.100 0.423"], "saddle 3": ["F -1.342 -0.374 0.099", "Si -0.811 1.140 -0.611", "F -0.160 2.613 -1.198", "Si -0.838 0.103 -2.759", "H 0.782 0.610 -0.526", "F -2.400 1.727 -0.656", "F -0.596 1.727 0.997", "O 1.064 0.917 2.974", "O 0.055 -2.529 0.883", "O 1.887 -0.614 0.978", "H -2.193 -0.283 -3.276", "H -0.230 0.912 -3.865", "H -0.056 -1.176 -2.757", "H 1.286 0.072 0.153", "H 0.576 0.460 3.676", "H -0.559 -1.841 0.540", "H 1.323 -1.444 0.992", "H 0.159 -3.164 0.158", "H 0.376 1.272 2.368", "H 1.676 -0.129 1.832"], "the products' complex": ["F -1.944 1.033 -2.435", "Si -1.221 1.398 -0.938", "F 0.256 1.492 -1.673", "Si -2.066 -0.529 0.102", "H -0.128 -1.948 -2.362", "F -1.986 2.851 -0.906", "F -0.448 1.817 0.569", "O 0.953 0.618 2.578", "O 2.757 0.196 -1.084", "O 2.040 -1.411 1.081", "H -2.961 -0.128 1.224", "H -2.844 -1.408 -0.810", "H -0.962 -1.333 0.688", "H 0.451 -1.614 -1.998", "H 0.422 1.074 1.891", "H 1.929 0.660 -1.294", "H 1.299 -1.965 0.790", "H 2.518 -0.394 -0.331", "H 0.307 0.323 3.238", "H 1.625 -0.733 1.670"]}, "run_times": ["search by a learned potential (OrbMol-v2) plus a model of solvation, 2 runs (12 to 20 atoms): 333 to 1,217 s each on 16 vCPUs (AMD EPYC).", "convergence of saddles, with the descents to their ends, by B3LYP-D4 in C-PCM water, in PySCF, 6 runs (20 atoms): 290 to 433 s each on 8 vCPUs (AMD EPYC, Intel Xeon).", "relaxation of the lowest candidates by B3LYP-D4 in C-PCM water, in PySCF, 4 runs (20 atoms): 219 to 419 s each on 8 vCPUs (AMD EPYC).", "vibrations by B3LYP-D4 in C-PCM water, in PySCF, 7 runs (20 atoms): 288 to 447 s each on 16 vCPUs (AMD EPYC, Intel Xeon).", "search by a learned potential (OrbMol-v2) plus a model of solvation, 4 runs (2 to 8 atoms): 11 to 22 s each on 4 vCPUs (AMD EPYC).", "relaxation of the lowest candidates by B3LYP-D4 in C-PCM water, in PySCF, 5 runs (2 to 12 atoms): 12 to 105 s each on 4 vCPUs (AMD EPYC).", "vibrations by B3LYP-D4 in C-PCM water, in PySCF, 5 runs (2 to 12 atoms): 4 to 189 s each on 4 vCPUs (AMD EPYC, Intel Xeon).", "def2-TZVPD single points in PySCF, in four functionals in SMD water, and in ωB97M-V also in C-PCM and a vacuum, 12 runs (2 to 20 atoms): 5 to 533 s each on 4 vCPUs (AMD EPYC, Intel Xeon)."]}